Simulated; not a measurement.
{"property": "binding energies and charge levels of a defect pair", "host": "rhombohedral LaAlO₃", "formula": "LaAlO3", "space_group": "R-3c", "defect": "F on a site of O next to Sr on a site of La", "symbol": "F_O–Sr_La", "method": "The defects' values and the gaps are calculated by DFT, and not measured. The main ones are the hybrid HSE06's, with PBE0's and r²SCAN's beside them where those were obtained. The program is the DFT code, a plane-wave PAW code, at 420 eV, with one mean-value k-point in each supercell. In every functional the cell is held at r²SCAN's lattice, and the host's sites and the distances between them are r²SCAN's. At each charge r²SCAN relaxed many starts in the small cell (sites, bonds made or broken, spins and random moves), and the best of those in the main cell. HSE06 then relaxed the best few at the charges that might be stable, with further starts where a carrier might settle on one atom. PBE0, whose gap is wider, relaxed HSE06's lowest states again. Charged cells have Kumagai and Oba's correction (Phys. Rev. B 89, 195205), by our own code, with the static permittivity. Band edges are the perfect crystal's in the same functional, a hybrid's from a coarse mesh plus r²SCAN's change to a fine one, and they aren't shifted to the measured gap. A hybrid's band edges have the atoms where its own relaxed perfect supercell has them. As a check of the size, r²SCAN's lowest structures were relaxed again in the large cell. There is no spin–orbit coupling, dispersion term or vibrational energy. Each run's spin is collinear and fixed. Open shells with no net spin were tried only on dangling bonds in a covalent crystal, or where some moments had turned over by themselves. Holes on separate anions were mostly tried only with parallel spins, so their net spin is undecided.", "known_error": "Against 60 measured levels of pairs, most of them in Si and none a deep one in an oxide, this method's HSE06 missed by 0.09 eV on average and by at most 0.42, so close levels or spins may be in the wrong order, and 14 of the 60 came out metastable or at or beyond a band's edge. Against 18 measured binding energies HSE06 missed by 0.21 eV on average and by at most 0.74, nearly always binding too strongly. Other functionals' values weren't checked against measurements. Levels in wide-gap oxides and nitrides are probably less sure, since they move with the share of exact exchange. The large cell moved about 95% of r²SCAN's levels and bindings by 0.09 eV or less, though it tends to move a layered host's further. Searching 61 defects again, with three times the random moves, found a lower state in HSE06 for 5 of them, by 0.2 to 0.5 eV, and at 7 of 183 stable charges.", "definitions": "The two parts are nearest neighbours of their kinds of site, and an interstitial lies beside its partner or on an atom beside it. A binding energy is the separate parts' energy less the pair's, so it's positive where they attract. At a fixed charge the parts share it in the cheapest way that their counted states allow, which may leave a hole (h⁺) or an electron (e⁻) to the crystal. At a given Fermi level each has its own stable charge, and electrons come and go at that level. A neutral defect is the lowest of its neutral state and its charged ones with their carriers given to the crystal, at the band's edge or self-trapped. Each charge has the lowest sites, shape and spin that were found for it, so a level may join states on unlike sites. Levels are thermodynamic. Stable charges, structures and unlabelled values are HSE06's. A level at or just beyond an edge is of a localised state, and may lie inside the real gap, above all where HSE06's is too narrow. Another functional's values are for the same charges, from its own valence band, and may lie outside its own gap. They're left out where no such state was obtained in it, or its lowest isn't counted. A state isn't counted if a carrier has over 30% of its weight spread on the far half of the atoms, so shallow, hydrogen-like levels are missing, and such a donor or acceptor shows as charged across the gap. Nor is one in which the host breaks down at an extreme charge, by joining its anions with more holes than the parts bring or by further atoms leaving their sites, though most that have a milder charge's shape do count, as do most pairs with v_O at +2. Such states weren't searched in full. A state's energy is its cell's less the perfect cell's, with its electrons exchanged at the valence band's top and no reservoir for its atoms. Its nearest atoms are in Å from its middle. An atom's moment is the spin in its share of the cell, which can be a neighbour's dangling bond's. A small v is a vacancy.", "notes_with_values_in_HSE06_unless_they_name_another_method": [], "band_gap_eV": {"HSE06": 5.46, "PBE0": 6.2, "r2SCAN": 4.4}, "binding_energies": {"at_fixed_charge": [{"reaction": "F_O(+1) + Sr_La(0) → F_O–Sr_La(+1)", "binding_eV": {"HSE06": 0.14, "PBE0": 0.14}}, {"reaction": "F_O(+1) + Sr_La(-1) → F_O–Sr_La(0)", "binding_eV": {"HSE06": 0.27, "PBE0": 0.27, "r2SCAN": 0.26, "r2SCAN_in_the_large_cell": 0.19}}], "by_fermi_level_in_HSE06": [{"fermi_level": "the valence band's top", "reaction": "F_O(+1) + Sr_La(+1) + e⁻ → F_O–Sr_La(+1)", "binding_eV": {"HSE06": 0.03}}, {"fermi_level": "mid-gap", "reaction": "F_O(+1) + Sr_La(-1) → F_O–Sr_La(0)", "binding_eV": {"HSE06": 0.27}}, {"fermi_level": "the conduction band's bottom", "reaction": "F_O(+1) + Sr_La(-1) → F_O–Sr_La(0)", "binding_eV": {"HSE06": 0.27}}], "between_neutral_defects_in_HSE06": {"binding_eV": {"HSE06": 5.51}, "with_their_carriers_in_the_crystal": ["F_O(+1)"]}, "further_apart_in_r2SCAN": {"charge": 0, "about": "Some pairings beyond nearest neighbours, on the nearest pair's kinds of site, each relaxed once at its spin, with no search. A negative energy means that it's bound more strongly.", "pairings": [{"sites_apart_Å": 4.56, "energy_above_the_nearest_pair_eV": {"r2SCAN": 0.1}}, {"sites_apart_Å": 4.64, "energy_above_the_nearest_pair_eV": {"r2SCAN": 0.11}}, {"sites_apart_Å": 4.65, "energy_above_the_nearest_pair_eV": {"r2SCAN": 0.11}}, {"sites_apart_Å": 4.74, "energy_above_the_nearest_pair_eV": {"r2SCAN": 0.11}}]}}, "stable_charges_in_HSE06": [1, 0], "charge_transition_levels": [{"transition": "(+1/0)", "above_valence_band_eV": {"HSE06": 0.09, "PBE0": 0.46}, "below_conduction_band_in_HSE06_eV": 5.37}], "parts_alone": {"F_O": {"stable_charges_in_HSE06": [1], "charge_transition_levels": []}, "Sr_La": {"stable_charges_in_HSE06": [1, 0, -1], "charge_transition_levels": [{"transition": "(+1/0)", "above_valence_band_eV": {"HSE06": 0.11, "PBE0": 0.47}, "below_conduction_band_in_HSE06_eV": 5.36}, {"transition": "(0/-1)", "above_valence_band_eV": {"HSE06": 0.22, "PBE0": 0.58}, "below_conduction_band_in_HSE06_eV": 5.24}]}}, "states": [{"method": "HSE06", "charge": 1, "stable_for_fermi_levels_eV": [0.0, 0.09], "net_spin_μB": 1, "structure": "One F lies on a 6-fold site of O, with 2 Al at 2.02 to 2.03 Å, 1 Sr at 2.50 Å and 1 La at 2.74 Å. One Sr lies on a 12-fold site of La, with 1 F at 2.50 Å and 11 O at 2.55 to 2.87 Å. Those two atoms are 2.50 Å apart. Its largest moments, in μB, are 0.55 on O and 0.13 on O.", "energy_eV": {"HSE06": 2467.938}, "of_which_Kumagai_Oba_correction_eV": -0.018, "nearest_atoms": ["F 0.00 0.69 -1.04", "Sr 0.00 -0.69 1.04", "Al -0.01 -0.82 -2.38", "Al -0.02 2.47 -0.07", "O 1.33 -0.03 3.11", "O -1.41 -0.08 3.13", "O 1.28 -2.97 1.03", "O -1.35 -2.95 1.03", "O -1.33 0.20 -3.26", "O 1.33 0.18 -3.26", "O 1.28 2.99 -1.33", "O -1.36 2.95 -1.30", "O 1.34 1.75 1.02", "O -1.33 1.72 1.05", "O -1.36 -1.61 -1.31", "O 1.31 -1.64 -1.33", "O 2.68 -0.61 0.80", "La 2.73 0.82 -1.21", "O -2.75 -0.60 0.79", "La -2.76 0.83 -1.21", "O 0.00 -2.40 3.32", "La -0.01 2.38 -3.43", "Al -0.01 -0.72 4.24", "Al 2.66 0.82 2.06", "Al -2.69 0.82 2.05", "Al 2.64 -2.26 -0.13"], "next_state_found": {"method": "HSE06", "higher_by_eV": {"HSE06": 0.08}, "net_spin_μB": 1, "structure": "One F lies on a 6-fold site of O, with 2 Al at 2.02 Å, 1 Sr at 2.51 Å and 1 La at 2.74 Å. One Sr lies on a 12-fold site of La, with 1 F at 2.51 Å and 11 O at 2.59 to 2.84 Å. Those two atoms are 2.51 Å apart. Its largest moments, in μB, are 0.36 on O and 0.22 on O."}}, {"method": "HSE06", "charge": 0, "stable_for_fermi_levels_eV": [0.09, 5.46], "net_spin_μB": 0, "structure": "One F lies on a 6-fold site of O, with 2 Al at 2.02 Å, 1 Sr at 2.52 Å and 1 La at 2.76 Å. One Sr lies on a 12-fold site of La, with 1 F at 2.52 Å and 11 O at 2.59 to 2.85 Å. Those two atoms are 2.52 Å apart.", "energy_eV": {"HSE06": 2468.032}, "of_which_Kumagai_Oba_correction_eV": 0, "nearest_atoms": ["F 0.00 0.73 -1.03", "Sr 0.00 -0.73 1.03", "Al 0.00 -0.77 -2.38", "Al 0.00 2.51 -0.07", "O 1.37 -0.02 3.11", "O -1.37 -0.02 3.11", "O 1.37 -2.93 1.05", "O -1.37 -2.94 1.05", "O -1.32 0.25 -3.26", "O 1.33 0.25 -3.26", "O -1.33 3.00 -1.32", "O 1.33 3.00 -1.32", "O -1.34 1.79 1.04", "O 1.34 1.79 1.04", "O -1.34 -1.58 -1.33", "O 1.34 -1.58 -1.33", "O -2.72 -0.56 0.80", "O 2.72 -0.56 0.80", "La -2.75 0.86 -1.21", "La 2.75 0.86 -1.21", "O 0.00 -2.36 3.33", "La 0.00 2.43 -3.43", "Al 0.00 -0.68 4.24", "Al 0.00 -3.78 2.05", "Al -2.67 -2.23 -0.12", "Al 2.67 -2.23 -0.12"], "next_state_found": {"method": "HSE06", "higher_by_eV": {"HSE06": 0.13}, "net_spin_μB": 0, "structure": "One F lies on a 6-fold site of O, with 2 Al at 2.02 Å and 2 La at 2.62 to 2.72 Å. One Sr lies on a 12-fold site of La, with 11 O at 2.55 to 2.87 Å and 1 F at 2.87 Å. Those two atoms are 2.87 Å apart."}}], "search": {"charges_tried": [-2, -1, 0, 1, 2], "r2SCAN_relaxations_in_the_small_cell": 189, "r2SCAN_relaxations_in_the_main_cell": 6, "HSE06_relaxations": 10}, "host_crystal": {"lattice": "relaxed in r²SCAN", "primitive_cell_Å": ["-2.6840 1.5496 4.3700", "-2.6840 -1.5496 -4.3700", "0.0000 -3.0992 4.3700"], "atoms_Å": ["La -2.6840 -1.5496 -1.0925", "La -2.6840 -1.5496 5.4625", "Al 0.0000 0.0000 0.0000", "Al -2.6840 -1.5496 2.1850", "O -2.8458 0.0000 3.2775", "O -2.5221 -3.0992 1.0925", "O -3.9450 -2.4646 3.2775", "O -1.4229 -0.6346 1.0925", "O -1.2610 -2.1842 3.2775", "O -4.1069 -0.9150 1.0925"], "static_permittivity_in_r2SCAN_xx_yy_zz": [25.7, 25.7, 28.8], "supercells": {"small": {"atoms": 80, "nearest_image_Å": 10.7}, "main": {"atoms": 160, "nearest_image_Å": 13.1, "matrix": [[-1, 1, -1], [-1, 1, 3], [3, 1, -1]], "k_point": [0.23, -0.23, -0.25]}, "large": {"atoms": 330, "nearest_image_Å": 16.1}}}, "run_times": ["search of many r²SCAN relaxations, four at a time, in the small cell, 8 runs (80 atoms): 397 to 1,134 s each on 16 vCPUs (AMD EPYC).", "r²SCAN relaxation, in the main cell, 11 runs: 46 to 232 s each on 8 vCPUs (AMD EPYC, Intel Xeon).", "HSE06 band edges, in the primitive cell (10 atoms): 12 s on 32 vCPUs (AMD EPYC).", "r²SCAN band edges, in the primitive cell, 2 runs (10 atoms): 6 to 11 s each on 32 vCPUs (AMD EPYC).", "HSE06 relaxation, in the main cell, 11 runs: 6 to 38 s each on one H100.", "r²SCAN relaxation, in the large cell, 2 runs: 5 to 7 s each on one H100.", "PBE0 relaxation, in the main cell, 3 runs: 6 to 18 s each on one H100.", "PBE0 band edges, in the primitive cell (10 atoms): 12 s on 32 vCPUs (AMD EPYC).", "HSE06 band edges, in the primitive cell (10 atoms): 35 s on 16 vCPUs (Intel Xeon).", "PBE0 band edges, in the primitive cell (10 atoms): 26 s on 16 vCPUs (Intel Xeon)."]}